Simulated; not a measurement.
{"formula": "DyAl2", "space_group": "Fd-3m", "property": "electric field gradients and quadrupole couplings", "method": {"name": "r²SCAN", "program": "our DFT code", "known_error": "In our tests on 74 crystals, 83 quadrupole couplings of various elements lay typically 10% from the measured ones, and within 25% four times in five, though small ones can be far off."}, "notes": ["The gradients are for atoms at rest. Vzz is the tensor's principal value of largest size. A coupling is the size of eQVzz/h, for the isotope's tabulated quadrupole moment Q (Stone, IAEA, INDC(NDS)-0833, 2021).", "In our tests on five metals of lanthanides with 4f in the core, each relaxed in both codes, our DFT code's and VASP's gradients at atoms other than the lanthanide and Pt differed by up to a quarter, and small ones and their asymmetries by more.", "Any hyperfine field from the 4f moments of Dy is left out.", "The remaining notes are on the crystal's structure and ground state.", "Dy is calculated as trivalent, with its 4f electrons held in the core, so their moment and levels are left out. Its PAW file is pslibrary's, regenerated with an added f projector that was set by agreement with VASP."], "caution": "The crystal's structure or ground state is in some doubt; see the notes after the results.", "values": {"sites": {"Dy": {"Vzz_1e21_V_per_m2": 0.0}, "Al": {"Vzz_1e21_V_per_m2": 1.17, "asymmetry": 0.0, "Vzz_axis": "along ⟨111⟩", "isotope": "27Al", "quadrupole_coupling_size_MHz": 4.15, "highest_NQR_line_MHz": 1.24}}}, "structure": {"origin_choice": 2, "cell": {"a": 7.828}, "sites": [["Dy", "8a", 0.125, 0.125, 0.125], ["Al", "16d", 0.5, 0.5, 0.5]], "relaxed_in": "r²SCAN", "starting_structure": "a calculated one from the Materials Project"}, "ground_state": {"method": "r²SCAN", "program": "our DFT code", "energy_above_hull_meV_per_atom": 0, "magnetic_order_without_4f_moments": "none"}, "notes_on_the_results": {"notes": ["Among the atoms of Al, Vzz lies along 4 different directions.", "By Löwdin's projections, Al's p orbital along the axis of Vzz holds 0.66 electrons, and the two across it 0.82 each on average. These counts move charge from anions to cations, so they compare only between sites with like neighbours, and to about 0.03 electron. In our tests an imbalance of under 0.2 electron followed the gradient poorly.", "The remaining notes are on the crystal's structure and ground state.", "Learned potentials relaxed some other structures of this formula and put them higher, and DFT didn't calculate them, so one may still be lower."]}, "run_times": {"this_property": ["Our DFT code, r²SCAN single point with electric field gradients, 2 runs (6 atoms): 5 s (12×12×12 k-mesh) and 8 s (15×15×15 k-mesh) on 4 vCPUs (AMD EPYC).", "Our DFT code, r²SCAN single point (6 atoms, 9×9×9 k-mesh): 4 s on 4 vCPUs (AMD EPYC).", "Together these used 68 vCPU-seconds."]}}